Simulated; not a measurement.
{"formula": "CuAlS2", "space_group": "I-42d", "property": "the elastic constants, and the bulk, shear and Young's moduli, in HSE06+D3", "method": {"name": "small strains in HSE06, starting from the crystal as relaxed in HSE06+D3", "program": "dft", "run_in": "HSE06+D3", "as_run": ["The DFT code strained the relaxed crystal in HSE06+D3. Its stresses are corrected for a coarse k-mesh by runs of r²SCAN+rVV10."], "in_general": "The crystal is relaxed in HSE06, with D3 dispersion if its ground state is in HSE06+D3 or has layers, chains or molecules, and strained slightly along each independent direction, in its magnetic order. Each cell's atoms are relaxed on a coarse k-mesh, and r²SCAN's change of stress on a fine one corrects for that, except in magnetic, correlated or nearly gapless insulators. The moduli are Hill's means at 0 K. The DFT code relaxes the crystal and each strained cell's atoms, and gives the stresses. Our own scripts combine them and fit the constants."}, "notes": ["The DFT code strained the relaxed crystal in HSE06+D3. Its stresses are corrected for a coarse k-mesh by runs of r²SCAN+rVV10."], "structure": {"cell": {"a": 5.263, "c": 10.363}, "sites": [["Cu", "4a", 0, 0, 0], ["Al", "4b", 0, 0, 0.5], ["S", "8d", 0.2591, 0.25, 0.125]], "relaxed_in": "HSE06+D3", "starting_structure": "a measured one from the Crystallography Open Database"}, "values": {"bulk_modulus_in_HSE06+D3_in_GPa": 91, "shear_modulus_in_HSE06+D3_in_GPa": 36, "Young's_modulus_in_HSE06+D3_in_GPa": 96}, "notes_on_the_results": {"notes": ["Elastic constants in GPa (atoms relaxed under strains of about 1%, x along a and y in the plane of a and b): C₁₁ = 119, C₁₂ = 73.7, C₁₃ = 77.7, C₃₃ = 124, C₄₄ = 50.4, C₆₆ = 50.1.", "A polycrystal, by Hill's mean: bulk modulus 91.0 GPa, shear modulus 36.1 GPa, Young's modulus 95.6 GPa, Poisson's ratio 0.32.", "Held at the hybrid's lattice and not its own, and with its atoms relaxed, r²SCAN+rVV10 gives a bulk modulus of 97.3 GPa and a shear modulus of 37.6 GPa."]}, "run_times": {"this_calculation": ["r²SCAN+rVV10 relaxation in a fixed cell for the elastic constants (8 atoms, 147 k-points, 3 steps): 40 s on 4 vCPUs (AMD EPYC).", "r²SCAN+rVV10 relaxation in a fixed cell for the elastic constants, 4 runs (8 atoms, 147 k-points, 5 steps): 19 to 45 s each on 16 vCPUs, summing to 2.1 min.", "HSE06+D3 relaxation in a fixed cell for the elastic constants, 4 runs (8 atoms, 32 k-points): from 24 s (2 steps) to 61 s (3 steps) on 16 vCPUs (AMD EPYC), summing to 3.3 min.", "r²SCAN+rVV10 single point for the elastic constants, 8 runs (8 atoms): from 10 s (32 k-points) to 15 s (147 k-points) on 4 vCPUs (AMD EPYC), summing to 1.7 min.", "Together these used 97 vCPU-minutes."]}}